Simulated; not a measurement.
{"formula": "NbMnAl", "space_group": "Imma", "property": "magnetic ground state among collinear orders", "method": {"name": "r²SCAN", "program": "dft", "known_error": "On metals of V to Ni other than oxides and halides in our tests, it told rightly whether a magnet has a net moment or is an antiferromagnet in 82 of 96, made strong magnets' net moments 14% too large on average, and gave moments to 13 of 22 that have no magnetic order. Its competing phases and elements may have used any of our builds. Put on one zero, their energies agreed within 0.13 meV per atom in nine of ten, but about one magnetic run in fifty ended in another state."}, "notes": ["The moments are spins alone, and a site's is that within a sphere whose radius is about 0.4 of its atom's shortest bond.", "Plain r²SCAN's moments in the antiferromagnetic metals that we tested were about right where the measured ones are large, but 1 to 2 μB too high where those are about 2 μB or less. Plain r²SCAN also gives moments, small or large, to many metals that have no magnetic order.", "r²SCAN's large moments on Mn made several metals' volumes over 5% too large in our tests."], "caution": "Some of these results are doubtful; see the notes after them.", "values": {"magnetic_order": "antiferromagnetic", "kind_of_order_is_decided_in_this_method": true, "net_moment_μB_per_formula_unit": 0.0, "site_moments_μB": {"Mn": [3.09, -3.09]}, "list_of_orders": [{"order": "the ground state's order (spins opposed in all of the Mn–Mn pairs at 2.51 Å, none at 4.35 Å and none at 5.08 Å)", "energy_meV_per_magnetic_atom": -165}, {"order": "spins opposed in all of the Mn–Mn pairs at 2.51 Å, half at 4.35 Å and none at 5.08 Å", "energy_meV_per_magnetic_atom": -134}, {"order": "spins opposed in all of the Mn–Mn pairs at 2.51 Å, 1/4 at 4.35 Å and half at 5.08 Å", "energy_meV_per_magnetic_atom": -134}, {"order": "spins opposed in all of the Mn–Mn pairs at 2.51 Å, all at 4.35 Å and none at 5.08 Å", "energy_meV_per_magnetic_atom": -133}, {"order": "parallel spins", "energy_meV_per_magnetic_atom": 0}]}, "structure": {"cell": {"a": 4.94, "b": 5.176, "c": 7.179}, "sites": [["Nb", "4e", 0, 0.25, 0.6313], ["Mn", "4c", 0.25, 0.25, 0.25], ["Al", "4a", 0, 0, 0]], "relaxed_in": "r²SCAN", "starting_structure": "a calculated one from the Alexandria database"}, "ground_state": {"method": "r²SCAN", "program": "dft", "energy_above_hull_meV_per_atom": 0}, "notes_on_the_results": {"notes": ["By their coarse meshes of k-points, the list's energies can be several meV off.", "Spins are opposed in all of the Mn–Mn pairs at 2.47 Å. The spins form alternating (100) layers, 2.5 Å apart.", "This is the lowest state found from 19 collinear starts. The list's distances and energies, per Mn, are from rougher runs with fewer k-points, on the structure relaxed from parallel spins. With the two compared states relaxed and with the full k-points, this state lies 205 meV per Mn below parallel spins. The list leaves out further states, from −125 up."]}}